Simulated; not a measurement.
{"material": "amorphous Si₆₄B₂₂Zr₁₄ oxide", "family": "silicate glasses and oxynitrides", "design": {"base": "Si", "second": "B", "second_percent": 22, "third": "Zr", "third_percent": 14, "fourth": null, "fourth_percent": 0, "nitrogen": 0}, "nominal_atomic_percent": {"B": 7.61, "O": 65.4, "Si": 22.15, "Zr": 4.84}, "method": "The learned potential PET-MAD-S 1.6 cooled 6 melts of about 104 atoms (starting temperature 4200 to 4500 K) at 110 to 120 K/ps, with its pressure corrected to DFT's, to 45% of their starting temperature, and then to 300 K in a few ps. r²SCAN+rVV10 then relaxed each glass's atoms and volume at 0 K. Springs kept the hot anions from pairing. So fast a quench leaves more disorder than a real glass has, and the composition may really crystallise or unmix. VASP then calculated the cells in r²SCAN+rVV10 at one k-point, without spin. A cell counts as relaxed if no force is over 0.15 eV/Å. A learned potential proposes how the ions follow a strain or a field, and directions in which it slides are pinned. That can leave one cell's modulus a fifth too high. The moduli are Voigt's averages, an upper bound. Neighbours are counted within 1.32 times the cation's usual distance to its three nearest anions, and their means are over the cations. The mean bond length averages each kind of bond's median. The formation energy is from the elements' crystals and molecules, whose runs had their own cutoff and k-meshes, with no correction. The electrons' responses are plain r²SCAN's. The spectrum is of independent electrons on a finer mesh, with the empty bands raised by HSE06's shift. Tauc's line is fitted where α is 30,000 to 200,000 per cm, and no gap is given where it ends well below the cells' lowest transitions. The index is at 633 nm, from ε∞ in a finite field, with that spectrum's dispersion.", "check_against_measurements": {"summary": "Against measurements on dense films and bulk glasses of oxides and oxynitrides, this method's mean error, and its root-mean-square error in a change, were: density 1% low and 5% (45 cases); Young's modulus 18% low and 21% (29 cases); index 1% high and 3% (34 cases); dielectric constant κ 3% low and 37% (76 cases); Tauc gap 13% low and 23% (31 cases, and 1 with no value). Over amorphous materials of all sorts, they were 1% high and 2% for 50 bond lengths, and 1% high and 13% for 53 coordination numbers. No formation energy or thermal conductivity was compared.", "properties": {"density": {"bar": "met", "least_change_taken_as_resolved": "12%"}, "Young's modulus": {"bar": "missed, with an error in a change of 21% (23% among films), against a bar of 11% and 64% for predicting no change", "least_change_taken_as_resolved": "26%"}, "refractive index": {"bar": "missed, with an error in a change of 4.1% among films, against a bar of 3.5% and 19% for predicting no change", "least_change_taken_as_resolved": "7%"}, "dielectric constant κ": {"bar": "missed, with an error in a change of 37% (45% among films), against a bar of 15% and 90% for predicting no change", "least_change_taken_as_resolved": "45%"}, "Tauc gap": {"bar": "missed, with an error in a change of 23%, against a bar of 9% and 39% for predicting no change", "least_change_taken_as_resolved": "26%"}, "mean bond length": {"bar": "missed, with an error in a change of 2.7% among films, against a bar of 2% and 22% for predicting no change", "least_change_taken_as_resolved": "4%"}, "mean coordination number": {"bar": "missed, with an error in a change of 13% (15% among films), against a bar of 10% and 69% for predicting no change", "least_change_taken_as_resolved": "17%"}}}, "density_g_per_cm3": {"mean": 2.617, "standard_error": 0.055, "cells": 6}, "youngs_modulus_gpa": {"mean": 61.111, "standard_error": 6.641, "cells": 6}, "refractive_index": {"mean": 1.572, "standard_error": 0.013, "cells": 4}, "static_dielectric_constant": {"mean": 5.165, "standard_error": 0.268, "cells": 4}, "tauc_gap_ev": {"mean": 6.018, "standard_error": 0.206, "cells": 4}, "mean_coordination": {"mean": 3.977, "standard_error": 0.036, "cells": 6}, "mean_bond_length_angstrom": {"mean": 1.651, "standard_error": 0.004, "cells": 6}, "formation_energy_ev_per_atom": {"mean": -2.957, "standard_error": 0.006, "cells": 6}, "reuss_lower_bound_on_youngs_modulus_gpa": 54.041, "neighbours": {"B": {"O": {"number": 3.062, "median_distance_angstrom": 1.372}}, "O": {"B": {"number": 0.362, "median_distance_angstrom": 1.372}, "Si": {"number": 1.355, "median_distance_angstrom": 1.62}, "Zr": {"number": 0.389, "median_distance_angstrom": 2.017}}, "Si": {"O": {"number": 4.015, "median_distance_angstrom": 1.62}}, "Zr": {"O": {"number": 5.267, "median_distance_angstrom": 2.017}}}, "spectrum": {"note": "Near and below the gap it includes the defect states that so fast a quench leaves.", "photon_energy_ev": [5.0, 5.5, 6.0, 6.5, 7.0, 7.5, 8.0, 8.5, 9.0], "epsilon_2": [0.0, 0.003, 0.026, 0.126, 0.38, 0.781, 1.04, 1.166, 1.208]}, "notes_on_the_results": {"remarks": ["HSE06's highest filled and lowest empty levels at Γ, which may be a defect's, lie 6.11, 5.63, 5.28, 5.77 eV apart in the cells. It puts the six levels on each side of the gap 1.23 eV further apart, on average, than r²SCAN does.", "Tauc's line is fitted to the cells' mean r²SCAN spectrum of independent electrons, raised by that much, where α is 30,000 to 200,000 cm⁻¹. α first reaches 10,000 cm⁻¹ at 6.25 eV and 100,000 cm⁻¹ at 7.15 eV.", "The cells' own indices are 1.563, 1.566, 1.610, 1.549, and those cells' mean density is 2.633 g/cm³."]}, "run_times": ["melt and quench on the learned potential PET-MAD-S 1.6 (with VASP's single points, to correct its pressure), 6 runs (101 to 104 atoms): 13,576 to 14,102 s each on 4 vCPUs (AMD EPYC).", "r²SCAN+rVV10 relaxation in VASP, 6 runs (101 to 104 atoms): 269 to 1,560 s each on 16 vCPUs (AMD EPYC, Intel Xeon).", "r²SCAN response to a field in VASP, 4 runs (101 to 104 atoms): 1,047 to 2,501 s each on 16 vCPUs (AMD EPYC, Intel Xeon).", "r²SCAN+rVV10 force constants in VASP, 4 runs (101 to 104 atoms): 451 to 738 s each on 16 vCPUs (AMD EPYC).", "r²SCAN+rVV10 elastic constants in VASP, 6 runs (101 to 104 atoms): 928 to 1,678 s each on 16 vCPUs (AMD EPYC).", "HSE06 levels in VASP, 4 runs (101 to 104 atoms): 135 to 225 s each on 16 vCPUs (AMD EPYC, Intel Xeon).", "r²SCAN optical spectrum in VASP, 4 runs (101 to 104 atoms): 494 to 738 s each on 16 vCPUs (AMD EPYC, Intel Xeon).", "r²SCAN response to a field in VASP (again, by damped steps, as the Born charges had missed their sum rule), 2 runs (104 atoms): 2,447 to 2,686 s each on 16 vCPUs (AMD EPYC)."]}